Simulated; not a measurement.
{"formula": "BAs", "space_group": "F-43m", "property": "the optical frequencies, with the atoms that move in each", "method": {"name": "lattice dynamics at Γ, starting from the crystal as relaxed in PBEsol", "program": "our DFT code", "run_in": "PBEsol", "as_run": ["Our DFT code calculated the vibrations at Γ by perturbation theory in PBEsol, for the relaxed crystal."], "in_general": "The harmonic frequencies at the zone centre of the primitive cell are calculated in the ground state's own method and magnetic order, for a metal or an insulator. They leave out the longitudinal shift, anharmonicity and the rest of the zone, so they can't show that a crystal is stable. Against 15 or more crystals' measurements, r²SCAN's and HSE06's highest frequency was typically 2 or 3% off, more if soft. Our DFT code gives the force constants, or VASP the forces on displaced atoms, from which our own scripts take them. The scripts impose the crystal's symmetry and the acoustic sum rule, and find the modes."}, "notes": ["Our DFT code calculated the vibrations at Γ by perturbation theory in PBEsol, for the relaxed crystal."], "values": {"lowest_optical_vibration_at_Γ_in_cm⁻¹": 691, "highest_vibration_at_Γ_without_the_longitudinal_shift_in_cm⁻¹": 691}, "structure": {"cell": {"a": 4.768}, "sites": [["B", "4a", 0, 0, 0], ["As", "4c", 0.25, 0.25, 0.25]], "relaxed_in": "PBEsol", "starting_structure": "a measured one from the Crystallography Open Database"}, "notes_on_the_results": {"notes": ["Optical vibrations at Γ in cm⁻¹: 691 (×3). Its kinetic energy is 87% B and 13% As. In a polar crystal these are the transverse frequencies.", "Each element's frequency in cm⁻¹, if one of its atoms moved in every primitive cell, all in step, with the other atoms held, as a root mean square over sites and directions: B 646 and As 245. That leaves out the forces between an atom and its own copies, the nearest 3.4 Å away, so an atom that moved alone could be far faster. The root mean square of all the frequencies at Γ, with the three acoustic ones as zero, is 489 cm⁻¹."]}, "run_times": {"this_calculation": ["Our DFT code, PBEsol DFPT Γ-point phonons with their ground state (2 atoms, 7×7×7 k-mesh): 4 s on 4 vCPUs (Intel Xeon)."]}}